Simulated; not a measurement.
{"formula": "K2CoP4O12", "space_group": "Cc", "property": "Bader charges", "method": {"name": "r²SCAN+U (U = 2.3 eV on Co), with Bader's analysis of the density", "program": "our DFT code", "known_error": "In our tests on over 100 crystals, our DFT code's and VASP's mean charges of an element differed by 0.01 e in the median, and by about 0.3 e at most, in perchlorates, where our DFT code's match a calculation with all the electrons."}, "notes": ["Sites are numbered by element in the order of the structure's list, and are given only where an element's atoms differ by 0.05 e or more.", "A Bader charge is not an oxidation state: in a salt it's usually smaller, and in an alloy it also counts how the atoms share the space.", "Our own script averages the atoms' charges, and gives any maximum of the density on a bond between two like atoms of a non-metal or metalloid to those atoms.", "The remaining notes are on the crystal's structure and ground state.", "In our tests on oxides, the gap in r²SCAN with a U missed measured ones by 0.5 eV on average, and was about as often too wide as too narrow.", "r²SCAN+U can choose the wrong magnetic order, or give one to a crystal that really has none."], "caution": "The crystal's structure or ground state is in some doubt; see the notes after the results.", "structure": {"cell": {"a": 11.153, "b": 12.596, "c": 7.635, "beta": 103.28}, "sites": [["K", "4a", 0, 0.1259, 0], ["K", "4a", 0.2036, 0.3653, 0.8429], ["Co", "4a", 0.371, 0.1545, 0.1748], ["P", "4a", 0.0344, 0.1597, 0.4956], ["P", "4a", 0.1892, 0.3108, 0.3463], ["P", "4a", 0.2626, 0.0752, 0.7612], ["P", "4a", 0.4814, 0.0782, 0.6055], ["O", "4a", 0.0041, 0.2364, 0.6284], ["O", "4a", 0.0867, 0.2204, 0.3428], ["O", "4a", 0.1038, 0.4098, 0.2634], ["O", "4a", 0.1508, 0.0902, 0.5912], ["O", "4a", 0.2433, 0.1437, 0.9122], ["O", "4a", 0.2568, 0.3396, 0.5294], ["O", "4a", 0.2608, 0.2796, 0.2105], ["O", "4a", 0.2747, 0.0421, 0.2838], ["O", "4a", 0.3762, 0.125, 0.6943], ["O", "4a", 0.4412, 0.4164, 0.8989], ["O", "4a", 0.4694, 0.0387, 0.0789], ["O", "4a", 0.4905, 0.1504, 0.4536]], "relaxed_in": "r²SCAN+U (U = 2.3 eV on Co)", "starting_structure": "a calculated one from the Materials Project"}, "values": {"mean_charges_e": {"K": 0.9, "Co": 1.52, "P": 3.87, "O": -1.57}, "charges_of_unlike_sites_e": {"O1": -1.55, "O2": -1.61, "O3": -1.61, "O4": -1.63, "O5": -1.54, "O6": -1.55, "O7": -1.54, "O8": -1.53, "O9": -1.61, "O10": -1.55, "O11": -1.53, "O12": -1.55}, "mean_basin_volumes_Å3": {"K": 20.2, "Co": 9.5, "P": 2.9, "O": 16.2}}, "ground_state": {"method": "r²SCAN+U", "program": "our DFT code", "energy_above_hull_meV_per_atom": 5, "magnetic_order": "ferromagnetic", "kind_of_order_is_decided_in_this_method": false}, "notes_on_the_results": {"notes": ["The basins leave out 2% of the cell, where the density is under 0.001 electrons per bohr³.", "The remaining notes are on the crystal's structure and ground state.", "The magnetic order is undecided, since the lowest states are too close to rank with confidence.", "The gap depends on the order: in r²SCAN+U and on the same k-points, another state, with opposed spins and no net moment, has a gap that is 0.10 eV wider."]}, "run_times": {"this_property": ["Our DFT code, r²SCAN+U single point with Bader charges (38 atoms, 80 k-points, spin-polarised): 2.0 min on 16 vCPUs (AMD EPYC)."]}}